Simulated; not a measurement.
{"series": "Loss of X from WCl5X as a radical, in the gas", "what_changes": "the ligand X", "about": "These values are gathered from the members' own records, and the series may have further members that aren't given here. A pair of members is compared in the methods that have both. The methods disagree on it if two put it in opposite orders, each by more than any stated margin, and it's otherwise too close to tell if one is within that margin. Signs are counted likewise. A percentage is null where the mean size is within the margin. Agreement between methods doesn't show that they're right.", "quantities": [{"quantity": "the reaction's enthalpy at 298 K, in kJ/mol", "methods_and_checks": ["Single points, in Gaussian bases, on PBE0-D3(BJ) structures, with shared vibrational and spin–orbit terms. CCSD(T) is in a triple-zeta basis, with MP2's correction to quadruple zeta. A member may never have been made. The check that follows covers only the members that are marked as within it. On 30 measured transition metals' bond enthalpies (nearly all to F, Cl or methyl, and none of them to Zr or Hf), ωB97M-V is off by a mean of 18 kJ/mol (4.8%), and passes the marks that were set beforehand."], "members": [{"member": "WHCl5 (X = H)", "note": "WCl5 has a degenerate ground state, whose spin–orbit lowering (about 13 kJ/mol to first order) is treated only roughly, and may be missed in part or wholly. Every method shares that error.", "ωB97M-V": 129.1, "PBE0-D3(BJ)": 135.7, "r²SCAN-D4": 148.3, "ωB97M(2)": 139.9, "CCSD(T)": 140.2}, {"member": "WMeCl5 (X = Me)", "note": "It's within the check. WCl5 has a degenerate ground state, whose spin–orbit lowering (about 13 kJ/mol to first order) is treated only roughly, and may be missed in part or wholly. Every method shares that error.", "ωB97M-V": 84.8, "PBE0-D3(BJ)": 96.0, "r²SCAN-D4": 98.3, "ωB97M(2)": 104.6, "CCSD(T)": 97.8}, {"member": "WEtCl5 (X = Et)", "note": "It's within the check. WCl5 has a degenerate ground state, whose spin–orbit lowering (about 13 kJ/mol to first order) is treated only roughly, and may be missed in part or wholly. Every method shares that error.", "ωB97M-V": 76.4, "PBE0-D3(BJ)": 88.6, "r²SCAN-D4": 91.7, "ωB97M(2)": 99.9, "CCSD(T)": 93.9}, {"member": "W(nPr)Cl5 (X = nPr, propyl)", "note": "It's within the check. WCl5 has a degenerate ground state, whose spin–orbit lowering (about 13 kJ/mol to first order) is treated only roughly, and may be missed in part or wholly. Every method shares that error.", "ωB97M-V": 89.3, "PBE0-D3(BJ)": 93.1, "r²SCAN-D4": 89.9, "ωB97M(2)": 116.9, "CCSD(T)": 109.9}, {"member": "W(iPr)Cl5 (X = iPr, isopropyl)", "note": "It's within the check. WCl5 has a degenerate ground state, whose spin–orbit lowering (about 13 kJ/mol to first order) is treated only roughly, and may be missed in part or wholly. Every method shares that error.", "ωB97M-V": 66.4, "PBE0-D3(BJ)": 72.9, "r²SCAN-D4": 74.5, "ωB97M(2)": 94.5, "CCSD(T)": 89.4}, {"member": "W(iBu)Cl5 (X = iBu, isobutyl)", "note": "It's within the check. WCl5 has a degenerate ground state, whose spin–orbit lowering (about 13 kJ/mol to first order) is treated only roughly, and may be missed in part or wholly. Every method shares that error.", "ωB97M-V": 86.1, "PBE0-D3(BJ)": 91.1, "r²SCAN-D4": 88.7, "ωB97M(2)": 114.6, "CCSD(T)": 107.7}, {"member": "W(tBu)Cl5 (X = tBu, tert-butyl)", "note": "It's within the check. ωB97M-V's reaction energy is 29 kJ/mol below CCSD(T)'s 90 (both electronic), so the main value is unsure. WCl5 has a degenerate ground state, whose spin–orbit lowering (about 13 kJ/mol to first order) is treated only roughly, and may be missed in part or wholly. Every method shares that error. ", "ωB97M-V": 43.5, "PBE0-D3(BJ)": 47.4, "r²SCAN-D4": 49.3, "ωB97M(2)": 77.0, "CCSD(T)": 72.2}, {"member": "W(CF3)Cl5 (X = CF3, trifluoromethyl)", "note": "It's within the check. WCl5 has a degenerate ground state, whose spin–orbit lowering (about 13 kJ/mol to first order) is treated only roughly, and may be missed in part or wholly. Every method shares that error.", "ωB97M-V": 75.5, "PBE0-D3(BJ)": 74.3, "r²SCAN-D4": 95.6, "ωB97M(2)": 94.4, "CCSD(T)": 87.3}, {"member": "W(vinyl)Cl5 (X = vinyl, vinyl)", "note": "WCl5 has a degenerate ground state, whose spin–orbit lowering (about 13 kJ/mol to first order) is treated only roughly, and may be missed in part or wholly. Every method shares that error.", "ωB97M-V": 116.1, "PBE0-D3(BJ)": 135.4, "r²SCAN-D4": 142.6, "ωB97M(2)": 141.0, "CCSD(T)": 133.1}, {"member": "WPhCl5 (X = Ph)", "note": "WCl5 has a degenerate ground state, whose spin–orbit lowering (about 13 kJ/mol to first order) is treated only roughly, and may be missed in part or wholly. Every method shares that error.", "ωB97M-V": 116.2, "PBE0-D3(BJ)": 135.3, "r²SCAN-D4": 141.8, "ωB97M(2)": 148.4, "CCSD(T)": 139.5}, {"member": "W(SiMe3)Cl5 (X = SiMe3, trimethylsilyl)", "note": "WCl5 has a degenerate ground state, whose spin–orbit lowering (about 13 kJ/mol to first order) is treated only roughly, and may be missed in part or wholly. Every method shares that error.", "ωB97M-V": 143.8, "PBE0-D3(BJ)": 132.7, "r²SCAN-D4": 123.7, "ωB97M(2)": 152.3, "CCSD(T)": 145.8}, {"member": "WFCl5 (X = F)", "note": "It's within the check. WCl5 has a degenerate ground state, whose spin–orbit lowering (about 13 kJ/mol to first order) is treated only roughly, and may be missed in part or wholly. Every method shares that error.", "ωB97M-V": 345.8, "PBE0-D3(BJ)": 359.2, "r²SCAN-D4": 400.9, "ωB97M(2)": 362.6, "CCSD(T)": 358.8}, {"member": "WCl6 (X = Cl)", "note": "It's within the check. WCl5 has a degenerate ground state, whose spin–orbit lowering (about 13 kJ/mol to first order) is treated only roughly, and may be missed in part or wholly. Every method shares that error.", "ωB97M-V": 183.1, "PBE0-D3(BJ)": 213.6, "r²SCAN-D4": 241.0, "ωB97M(2)": 205.3, "CCSD(T)": 196.3}, {"member": "WCl5Br (X = Br)", "note": "It's within the check. ωB97M-V's reaction energy is 30 kJ/mol below CCSD(T)'s 161 (both electronic), so the main value is unsure. WCl5 has a degenerate ground state, whose spin–orbit lowering (about 13 kJ/mol to first order) is treated only roughly, and may be missed in part or wholly. Every method shares that error.", "ωB97M-V": 105.1, "PBE0-D3(BJ)": 148.1, "r²SCAN-D4": 174.7, "ωB97M(2)": 143.0, "CCSD(T)": 135.4}, {"member": "WCl5I (X = I)", "note": "It's within the check. ωB97M-V's reaction energy is 38 kJ/mol below CCSD(T)'s 103 (both electronic), so the main value is unsure. WCl5 has a degenerate ground state, whose spin–orbit lowering (about 13 kJ/mol to first order) is treated only roughly, and may be missed in part or wholly. Every method shares that error.", "ωB97M-V": 25.3, "PBE0-D3(BJ)": 75.6, "r²SCAN-D4": 96.0, "ωB97M(2)": 71.1, "CCSD(T)": 63.7}, {"member": "WCl5(NCO) (X = NCO, isocyanato)", "note": "WCl5 has a degenerate ground state, whose spin–orbit lowering (about 13 kJ/mol to first order) is treated only roughly, and may be missed in part or wholly. Every method shares that error.", "ωB97M-V": 219.0, "PBE0-D3(BJ)": 254.8, "r²SCAN-D4": 274.1, "ωB97M(2)": 252.1, "CCSD(T)": 241.4}, {"member": "WCl5(NH2) (X = NH2, amido)", "note": "WCl5 has a degenerate ground state, whose spin–orbit lowering (about 13 kJ/mol to first order) is treated only roughly, and may be missed in part or wholly. Every method shares that error.", "ωB97M-V": 205.3, "PBE0-D3(BJ)": 220.7, "r²SCAN-D4": 233.5, "ωB97M(2)": 231.7, "CCSD(T)": 226.4}, {"member": "WCl5(NHMe) (X = NHMe, methylamido)", "note": "ωB97M-V's reaction energy is 31 kJ/mol below CCSD(T)'s 247 (both electronic), so the main value is unsure. WCl5 has a degenerate ground state, whose spin–orbit lowering (about 13 kJ/mol to first order) is treated only roughly, and may be missed in part or wholly. Every method shares that error.", "ωB97M-V": 193.7, "PBE0-D3(BJ)": 209.5, "r²SCAN-D4": 221.5, "ωB97M(2)": 227.9, "CCSD(T)": 224.8}, {"member": "WCl5(NHtBu) (X = NHtBu, tert-butylamido)", "note": "ωB97M-V's reaction energy is 34 kJ/mol below CCSD(T)'s 241 (both electronic), so the main value is unsure. WCl5 has a degenerate ground state, whose spin–orbit lowering (about 13 kJ/mol to first order) is treated only roughly, and may be missed in part or wholly. Every method shares that error.", "ωB97M-V": 186.9, "PBE0-D3(BJ)": 203.5, "r²SCAN-D4": 212.6, "ωB97M(2)": 223.7, "CCSD(T)": 220.6}, {"member": "WCl5(NMe2) (X = NMe2, dimethylamido)", "note": "ωB97M-V's reaction energy is 39 kJ/mol below CCSD(T)'s 241 (both electronic), so the main value is unsure. WCl5 has a degenerate ground state, whose spin–orbit lowering (about 13 kJ/mol to first order) is treated only roughly, and may be missed in part or wholly. Every method shares that error.", "ωB97M-V": 180.9, "PBE0-D3(BJ)": 197.2, "r²SCAN-D4": 210.4, "ωB97M(2)": 222.5, "CCSD(T)": 220.0}, {"member": "WCl5(NEtMe) (X = NEtMe, ethylmethylamido)", "note": "ωB97M-V's reaction energy is 41 kJ/mol below CCSD(T)'s 245 (both electronic), so the main value is unsure. WCl5 has a degenerate ground state, whose spin–orbit lowering (about 13 kJ/mol to first order) is treated only roughly, and may be missed in part or wholly. Every method shares that error.", "ωB97M-V": 182.1, "PBE0-D3(BJ)": 198.4, "r²SCAN-D4": 210.5, "ωB97M(2)": 225.2, "CCSD(T)": 223.1}, {"member": "WCl5(NEt2) (X = NEt2, diethylamido)", "note": "ωB97M-V's reaction energy is 42 kJ/mol below CCSD(T)'s 244 (both electronic), so the main value is unsure. WCl5 has a degenerate ground state, whose spin–orbit lowering (about 13 kJ/mol to first order) is treated only roughly, and may be missed in part or wholly. Every method shares that error.", "ωB97M-V": 178.2, "PBE0-D3(BJ)": 194.5, "r²SCAN-D4": 205.4, "ωB97M(2)": 222.4, "CCSD(T)": 220.7}, {"member": "WCl5(NiPr2) (X = NiPr2, diisopropylamido)", "note": "ωB97M-V's reaction energy is 41 kJ/mol below CCSD(T)'s 219 (both electronic), so the main value is unsure. WCl5 has a degenerate ground state, whose spin–orbit lowering (about 13 kJ/mol to first order) is treated only roughly, and may be missed in part or wholly. Every method shares that error.", "ωB97M-V": 155.2, "PBE0-D3(BJ)": 169.5, "r²SCAN-D4": 178.2, "ωB97M(2)": 199.4, "CCSD(T)": 196.3}, {"member": "WCl5(OH) (X = OH, hydroxo)", "note": "WCl5 has a degenerate ground state, whose spin–orbit lowering (about 13 kJ/mol to first order) is treated only roughly, and may be missed in part or wholly. Every method shares that error.", "ωB97M-V": 260.3, "PBE0-D3(BJ)": 274.0, "r²SCAN-D4": 301.6, "ωB97M(2)": 282.7, "CCSD(T)": 276.9}, {"member": "WCl5(OMe) (X = OMe, methoxo)", "note": "ωB97M-V's reaction energy is 32 kJ/mol below CCSD(T)'s 300 (both electronic), so the main value is unsure. WCl5 has a degenerate ground state, whose spin–orbit lowering (about 13 kJ/mol to first order) is treated only roughly, and may be missed in part or wholly. Every method shares that error.", "ωB97M-V": 244.3, "PBE0-D3(BJ)": 256.4, "r²SCAN-D4": 280.1, "ωB97M(2)": 278.1, "CCSD(T)": 276.4}, {"member": "WCl5(OEt) (X = OEt, ethoxo)", "note": "ωB97M-V's reaction energy is 35 kJ/mol below CCSD(T)'s 307 (both electronic), so the main value is unsure. WCl5 has a degenerate ground state, whose spin–orbit lowering (about 13 kJ/mol to first order) is treated only roughly, and may be missed in part or wholly. Every method shares that error.", "ωB97M-V": 247.3, "PBE0-D3(BJ)": 259.6, "r²SCAN-D4": 282.3, "ωB97M(2)": 283.3, "CCSD(T)": 282.3}, {"member": "WCl5(OiPr) (X = OiPr, isopropoxo)", "note": "ωB97M-V's reaction energy is 34 kJ/mol below CCSD(T)'s 313 (both electronic), so the main value is unsure. WCl5 has a degenerate ground state, whose spin–orbit lowering (about 13 kJ/mol to first order) is treated only roughly, and may be missed in part or wholly. Every method shares that error.", "ωB97M-V": 258.4, "PBE0-D3(BJ)": 271.0, "r²SCAN-D4": 291.8, "ωB97M(2)": 294.3, "CCSD(T)": 292.6}, {"member": "WCl5(OtBu) (X = OtBu, tert-butoxo)", "note": "ωB97M-V's reaction energy is 35 kJ/mol below CCSD(T)'s 318 (both electronic), so the main value is unsure. WCl5 has a degenerate ground state, whose spin–orbit lowering (about 13 kJ/mol to first order) is treated only roughly, and may be missed in part or wholly. Every method shares that error.", "ωB97M-V": 262.5, "PBE0-D3(BJ)": 274.4, "r²SCAN-D4": 293.6, "ωB97M(2)": 299.0, "CCSD(T)": 297.7}, {"member": "WCl5(OSiMe3) (X = OSiMe3, trimethylsiloxo)", "note": "ωB97M-V's reaction energy is 30 kJ/mol below CCSD(T)'s 365 (both electronic), so the main value is unsure. WCl5 has a degenerate ground state, whose spin–orbit lowering (about 13 kJ/mol to first order) is treated only roughly, and may be missed in part or wholly. Every method shares that error.", "ωB97M-V": 316.1, "PBE0-D3(BJ)": 330.0, "r²SCAN-D4": 346.7, "ωB97M(2)": 348.0, "CCSD(T)": 346.4}, {"member": "WCl5(SH) (X = SH, sulfanyl)", "note": "WCl5 has a degenerate ground state, whose spin–orbit lowering (about 13 kJ/mol to first order) is treated only roughly, and may be missed in part or wholly. Every method shares that error.", "ωB97M-V": 113.4, "PBE0-D3(BJ)": 145.0, "r²SCAN-D4": 161.9, "ωB97M(2)": 144.5, "CCSD(T)": 137.0}, {"member": "WCl5(SMe) (X = SMe, methanethiolato)", "note": "ωB97M-V's reaction energy is 31 kJ/mol below CCSD(T)'s 160 (both electronic), so the main value is unsure. WCl5 has a degenerate ground state, whose spin–orbit lowering (about 13 kJ/mol to first order) is treated only roughly, and may be missed in part or wholly. Every method shares that error.", "ωB97M-V": 110.2, "PBE0-D3(BJ)": 141.8, "r²SCAN-D4": 159.4, "ωB97M(2)": 146.8, "CCSD(T)": 140.8}], "agreement": {"margin": 4.0, "all methods": {"on_each_member's_sign": {"agree": 31, "disagree": 0}, "on_each_pair's_order": {"agree": 402, "disagree": 34, "too_close_to_tell": 29}}, "PBE0-D3(BJ) against ωB97M-V": {"on_each_member's_sign": {"agree": 31, "disagree": 0}, "on_each_pair's_order": {"agree": 423, "disagree": 13, "too_close_to_tell": 29}, "mean_difference": 16.1, "mean_absolute_difference_as_percent_of_the_mean_size": 10.5, "mean_absolute_difference_in_changes_between_members_as_percent_of_their_mean_size": 14.3}, "r²SCAN-D4 against ωB97M-V": {"on_each_member's_sign": {"agree": 31, "disagree": 0}, "on_each_pair's_order": {"agree": 415, "disagree": 25, "too_close_to_tell": 25}, "mean_difference": 29.7, "mean_absolute_difference_as_percent_of_the_mean_size": 19.2, "mean_absolute_difference_in_changes_between_members_as_percent_of_their_mean_size": 24.2}, "ωB97M(2) against ωB97M-V": {"on_each_member's_sign": {"agree": 31, "disagree": 0}, "on_each_pair's_order": {"agree": 430, "disagree": 5, "too_close_to_tell": 30}, "mean_difference": 30.5, "mean_absolute_difference_as_percent_of_the_mean_size": 18.9, "mean_absolute_difference_in_changes_between_members_as_percent_of_their_mean_size": 11.7}, "CCSD(T) against ωB97M-V": {"on_each_member's_sign": {"agree": 31, "disagree": 0}, "on_each_pair's_order": {"agree": 430, "disagree": 3, "too_close_to_tell": 32}, "mean_difference": 25.6, "mean_absolute_difference_as_percent_of_the_mean_size": 15.9, "mean_absolute_difference_in_changes_between_members_as_percent_of_their_mean_size": 13.1}}}, {"quantity": "the length of the bond that breaks, in Å", "methods_and_checks": ["Relaxed in PBE0-D3(BJ), in the DFT code. On 33 measured gas-phase bond lengths, PBE0-D3(BJ) is off by a mean of 0.009 Å (0.5%), and passes the marks that were set beforehand."], "members": [{"member": "WHCl5 (X = H)", "PBE0-D3(BJ)": 1.655}, {"member": "WMeCl5 (X = Me)", "PBE0-D3(BJ)": 2.144}, {"member": "WEtCl5 (X = Et)", "PBE0-D3(BJ)": 2.138}, {"member": "W(nPr)Cl5 (X = nPr, propyl)", "PBE0-D3(BJ)": 2.174}, {"member": "W(iPr)Cl5 (X = iPr, isopropyl)", "PBE0-D3(BJ)": 2.178}, {"member": "W(iBu)Cl5 (X = iBu, isobutyl)", "PBE0-D3(BJ)": 2.177}, {"member": "W(tBu)Cl5 (X = tBu, tert-butyl)", "PBE0-D3(BJ)": 2.22}, {"member": "W(CF3)Cl5 (X = CF3, trifluoromethyl)", "PBE0-D3(BJ)": 2.26}, {"member": "W(vinyl)Cl5 (X = vinyl, vinyl)", "PBE0-D3(BJ)": 2.094}, {"member": "WPhCl5 (X = Ph)", "PBE0-D3(BJ)": 2.135}, {"member": "W(SiMe3)Cl5 (X = SiMe3, trimethylsilyl)", "PBE0-D3(BJ)": 2.616}, {"member": "WFCl5 (X = F)", "PBE0-D3(BJ)": 1.85}, {"member": "WCl6 (X = Cl)", "PBE0-D3(BJ)": 2.283}, {"member": "WCl5Br (X = Br)", "PBE0-D3(BJ)": 2.439}, {"member": "WCl5I (X = I)", "PBE0-D3(BJ)": 2.664}, {"member": "WCl5(NCO) (X = NCO, isocyanato)", "PBE0-D3(BJ)": 1.925}, {"member": "WCl5(NH2) (X = NH2, amido)", "PBE0-D3(BJ)": 1.937}, {"member": "WCl5(NHMe) (X = NHMe, methylamido)", "PBE0-D3(BJ)": 1.933}, {"member": "WCl5(NHtBu) (X = NHtBu, tert-butylamido)", "PBE0-D3(BJ)": 1.925}, {"member": "WCl5(NMe2) (X = NMe2, dimethylamido)", "PBE0-D3(BJ)": 1.934}, {"member": "WCl5(NEtMe) (X = NEtMe, ethylmethylamido)", "PBE0-D3(BJ)": 1.932}, {"member": "WCl5(NEt2) (X = NEt2, diethylamido)", "PBE0-D3(BJ)": 1.928}, {"member": "WCl5(NiPr2) (X = NiPr2, diisopropylamido)", "PBE0-D3(BJ)": 1.936}, {"member": "WCl5(OH) (X = OH, hydroxo)", "PBE0-D3(BJ)": 1.848}, {"member": "WCl5(OMe) (X = OMe, methoxo)", "PBE0-D3(BJ)": 1.814}, {"member": "WCl5(OEt) (X = OEt, ethoxo)", "PBE0-D3(BJ)": 1.81}, {"member": "WCl5(OiPr) (X = OiPr, isopropoxo)", "PBE0-D3(BJ)": 1.801}, {"member": "WCl5(OtBu) (X = OtBu, tert-butoxo)", "PBE0-D3(BJ)": 1.788}, {"member": "WCl5(OSiMe3) (X = OSiMe3, trimethylsiloxo)", "PBE0-D3(BJ)": 1.802}, {"member": "WCl5(SH) (X = SH, sulfanyl)", "PBE0-D3(BJ)": 2.365}, {"member": "WCl5(SMe) (X = SMe, methanethiolato)", "PBE0-D3(BJ)": 2.333}]}]}